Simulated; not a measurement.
{"formula": "AuZn13", "space_group": "C2/m", "property": "plasma frequency and Fermi velocity", "method": {"name": "r²SCAN", "program": "The DFT code and BoltzTraP2 26.3.1", "known_error": "In our tests on 28 metals, its plasma frequencies missed the measured ones by 13% in the median and were mostly too high, most of all in the magnets Fe and FeSn, at 1.7 and 2.6 times the measured."}, "notes": ["BoltzTraP2 interpolated the bands from 6161 irreducible k-points. The sums over the Fermi surface are at 300 K, without spin–orbit coupling. The plasma frequency is Drude's, unscreened. All electrons are taken to have one mean free path λ, which isn't calculated. Correlations that make electrons heavier are left out."], "structure": {"cell": {"a": 10.962, "b": 7.303, "c": 5.274, "beta": 101.9}, "sites": [["Au", "2a", 0, 0, 0], ["Zn", "2c", 0, 0, 0.5], ["Zn", "4i", 0.221, 0, 0.8296], ["Zn", "4i", 0.3968, 0, 0.5794], ["Zn", "8j", 0.0936, 0.3198, 0.8425], ["Zn", "8j", 0.1829, 0.1803, 0.3102]], "relaxed_in": "r²SCAN", "starting_structure": "a calculated one, made by putting other elements into a structure from the Materials Project or the Crystallography Open Database and relaxing it with the learned potential PET-OMat"}, "values": {"plasma_frequency_eV": 6.15, "rms_fermi_velocity_1e5_m_per_s": 10.2, "resistivity_times_mean_free_path_1e-16_ohm_m2": 14.5, "lowest_plasma_frequency_eV": 5.52, "highest_plasma_frequency_eV": 7.14, "resistivity_times_mean_free_path_along_best_axis_1e-16_ohm_m2": 11.3, "resistivity_times_mean_free_path_along_worst_axis_1e-16_ohm_m2": 17.5}, "ground_state": {"method": "r²SCAN", "program": "dft", "energy_above_hull_meV_per_atom": 47, "magnetic_order": "none"}, "notes_on_the_results": {"notes": ["The plasma frequency is 7.14 eV at 6° from the normal to the ab plane, 5.67 at 6° from a and 5.52 along b, with a root mean square of 6.15. On their own k-mesh, these sums have 0.21 states per eV and atom at the Fermi level.", "The resistivity times λ is 11.3 × 10⁻¹⁶ Ω m² at 6° from the normal to the ab plane, 16.4 at 6° from a and 17.5 along b, with a harmonic mean of 14.5."]}, "run_times": {"this_property": ["r²SCAN single point with band energies, 13 runs (14 atoms, 216 k-points): from 17 s (bands at 116 k-points) to 60 s (bands at 1,540 k-points) on 16 vCPUs (AMD EPYC), summing to 8.6 min.", "BoltzTraP2, band interpolation and Boltzmann transport, 4 runs (14 atoms, 7 bands): from 14 s (116 irreducible k-points) to 32 s (2,112 irreducible k-points) on 4 vCPUs (AMD EPYC), summing to 76 s.", "BoltzTraP2, band interpolation and Boltzmann transport (14 atoms, 7 bands, 6,161 irreducible k-points): 1.8 min on 32 vCPUs (Intel Xeon).", "Together these used 3.3 vCPU-hours."]}}